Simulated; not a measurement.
{"material": "amorphous Hf₉₀Al₅La₅ oxide", "nominal_atomic_percent": {"Al": 1.69, "Hf": 30.51, "La": 1.69, "O": 66.1}, "how_its_cells_were_made": "The learned potential PET-MAD-S 1.6 cooled 6 melts of about 99 atoms (starting temperature 4300 to 4500 K) at 94 to 99 K/ps, with its pressure corrected to DFT's, to 45% of their starting temperature, and then to 300 K in a few ps. VASP, in r²SCAN+rVV10 without spin, then relaxed each glass's atoms and volume at 0 K. Springs kept the hot anions from pairing. So fast a quench leaves more disorder than a real glass has, and the composition may really crystallise or unmix.", "cell": "Number 1 of 6. One cell's values scatter about the glass's.", "atoms_in_the_cell": {"Al": 2, "Hf": 30, "La": 2, "O": 66}, "structure": {"method": "A learned potential's quench, last relaxed in r²SCAN+rVV10 by our DFT code.", "cubic_cell_side_angstrom": 10.806, "positions_angstrom": {"Al": [[7.72, 3.73, 5.09], [9.28, 10.1, 6.37]], "Hf": [[3.46, 2.85, 7.2], [5.55, 2.4, 9.62], [2.45, 7.3, 9.92], [10.67, 4.46, 6.37], [10.33, 9.44, 10.5], [1.33, 0.11, 2.23], [1.68, 2.84, 4.24], [5.08, 6.09, 8.23], [4.31, 10.49, 0.91], [2.41, 7.69, 2.9], [10.73, 4.6, 10.37], [7.03, 1.18, 6.5], [8.19, 6.79, 5.81], [5.14, 8.88, 6.19], [10.59, 7.42, 8.04], [9.93, 5.44, 3.18], [5.14, 6.14, 4.03], [5.05, 7.17, 0.92], [2.65, 6.1, 6.11], [10.58, 1.5, 7.56], [9.2, 1.01, 3.28], [10.05, 8.57, 2.74], [3.38, 4.42, 1.08], [9.03, 1.47, 10.76], [6.69, 8.85, 3.08], [7.92, 4.39, 8.36], [1.75, 10.0, 5.38], [1.71, 1.96, 9.97], [4.43, 0.77, 4.29], [8.19, 6.35, 0.76]], "La": [[6.43, 3.15, 2.42], [6.85, 9.29, 9.41]], "O": [[5.56, 9.9, 4.36], [6.93, 5.9, 7.19], [0.29, 1.77, 3.08], [0.72, 6.16, 9.37], [0.66, 6.42, 6.41], [4.97, 5.3, 2.07], [2.64, 3.38, 2.57], [1.89, 4.12, 6.28], [6.56, 10.09, 6.98], [9.22, 8.26, 9.18], [4.82, 1.01, 2.38], [3.66, 10.32, 6.05], [3.58, 2.53, 9.24], [4.93, 3.19, 0.56], [5.4, 0.44, 10.21], [8.73, 5.06, 10.07], [8.78, 0.49, 7.62], [8.97, 5.01, 5.14], [5.9, 9.26, 1.24], [1.01, 8.67, 9.24], [7.7, 2.46, 9.56], [7.92, 3.1, 6.71], [6.6, 7.69, 4.92], [3.52, 2.41, 5.24], [4.16, 6.0, 10.14], [4.54, 7.75, 2.93], [1.92, 3.96, 10.53], [10.23, 0.07, 1.4], [10.68, 2.66, 0.14], [2.71, 6.51, 1.22], [0.89, 8.91, 1.36], [2.27, 8.16, 5.01], [0.04, 0.62, 9.55], [9.36, 5.79, 7.51], [8.95, 7.18, 3.82], [9.22, 8.35, 6.49], [6.35, 4.61, 4.49], [0.43, 4.43, 4.23], [2.97, 6.98, 8.02], [2.99, 9.69, 2.52], [8.39, 9.81, 3.01], [8.54, 10.44, 10.36], [2.42, 0.72, 0.56], [1.76, 1.74, 7.89], [4.06, 4.74, 7.15], [9.22, 8.06, 0.96], [3.13, 5.84, 4.11], [6.79, 7.03, 2.19], [0.29, 9.91, 3.86], [10.41, 5.57, 1.2], [6.04, 4.38, 9.02], [8.59, 0.33, 5.15], [8.45, 2.74, 3.89], [0.52, 7.01, 3.18], [3.79, 8.64, 10.75], [8.19, 4.87, 2.14], [6.13, 1.76, 4.81], [0.03, 2.41, 5.82], [10.28, 3.47, 8.27], [4.55, 6.91, 5.93], [0.24, 10.36, 6.65], [8.05, 1.61, 1.65], [2.27, 0.71, 4.08], [5.4, 1.97, 7.53], [6.62, 6.99, 10.4], [5.38, 8.11, 8.06]]}}, "density": {"method": "The volume that VASP's r²SCAN+rVV10 gave after the learned potential's quench.", "known_error": "It was 4% from the measured density (root mean square) in 45 oxide glasses and dense films.", "g_per_cm3": 8.87}, "thermal_conductivity": {"method": "Calculated by the harmonic theory of Allen and Feldman, in r²SCAN+rVV10 without spin, by our plane-wave PAW DFT code. That relaxed the cell's atoms again at its volume, to 0.003 eV/Å, and found its force constants by perturbation theory, at 500 eV and Γ. They were interpolated to 4×4×4 wavevectors, with the long-ranged forces of the Born charges. A mode's diffusivity sums its couplings to the others by the heat flux, and we gave that sum's delta function a Gaussian's standard deviation of 1.1 meV, which is four spacings of the lower half of the modes. The modes have Bose–Einstein statistics, and the structure is frozen at every temperature. Anharmonicity, the long free paths of sound waves, any electrons' heat and a film's interfaces are left out.", "known_error": "It usually reads low, and it failed its check on films. For about 55 bulk oxide glasses at room temperature, it gave a median 0.8 of the measured value, and 0.65 to 1.1 for eight in ten. About a quarter of those were measured as diffusivities, which we multiplied by our own heat capacities. For 19 oxide and nitride films the median was 0.8 too, but that range was 0.5 to 1.6, and it predicted the changes between one laboratory's films no better than assuming none. In–Zn and In–Ga–Zn oxides read 0.45 to 0.75, and no oxide of Hf or Zr could be checked. Other temperatures are nearly unchecked, and the cold values can be much lower still, as Si₃N₄'s was at 100 K.", "at_300_k_w_per_m_k": 0.841, "along_x_y_and_z_at_300_k_w_per_m_k": [0.9, 0.825, 0.798], "by_temperature_w_per_m_k": {"100 K": 0.408, "150 K": 0.566, "200 K": 0.687, "250 K": 0.776, "300 K": 0.841, "400 K": 0.922, "500 K": 0.968, "600 K": 0.995}}, "dielectric_response": {"method": "Perturbation theory in r²SCAN+rVV10 by our DFT code, on a shifted 2×2×2 mesh, with the ions' part from the harmonic modes at Γ. One soft mode can dominate that part in a cell.", "known_error": "These weren't themselves checked against measurements. In 356 oxide cells both constants were a median 2% above those of a method in VASP, whose static constant erred by about 25% against measured oxides. That one was 1.6 to 1.8 times too high for five of nine films with much La or Zr, and only 0.4 to 0.6 of the four highest measured constants, those of Nb₂O₅, SrTa₂O₆, LaLuO₃ and a bismuth borate.", "electronic_dielectric_constant": 4.25, "static_dielectric_constant": 19.8, "mean_born_charges_e": {"Al": 3.04, "Hf": 4.95, "La": 4.45, "O": -2.48}}, "run_times": ["r²SCAN+rVV10 relaxation, perturbation theory with a field and Allen–Feldman sums in our DFT code (100 atoms): 940 s on 16 vCPUs (AMD EPYC)."]}